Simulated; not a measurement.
{"formula": "Ga2Te5", "space_group": "I4/m", "property": "vacancy", "of": {"defect": "Te vacancy", "site": ["Te", "2a", 0, 0, 0], "charge": 0}, "method": {"name": "r²SCAN+rVV10 supercell, relaxed in a fixed cell", "program": "dft", "known_error": "In 25 pure metals the vacancy's energy was 0.3 eV from the measured one on average and up to 1.1 eV off, and five vacancies other than O's in compounds with a gap were 0.2 to 1.1 eV too low; no alloy or metallic compound was checked, and of magnetic compounds only two oxides, whose O vacancies were 0.3 and 0.9 eV too high."}, "notes": ["It is in a supercell of 63 atoms that repeats every 11.7 Å.", "In the compound the chemical potential of Te is at most its element's, and wherever it is lower, the vacancy costs less by as much.", "This functional tends to spread holes that may really be localised, with a distortion and a deep level, and no starting structure was made to localise one.", "Only the neutral defect was calculated, though in a crystal with a gap a charged one may cost less.", "An element's sites are numbered in the order in which the structure lists them.", "The values leave out spin–orbit coupling.", "The remaining notes are on the crystal's structure and ground state.", "Without spin–orbit coupling, a narrow gap in r²SCAN+rVV10 of a compound of Sb, Te, Hg or Tl can be too wide as well as too narrow."], "caution": "Some of these results are doubtful; see the notes after them.", "structure": {"cell": {"a": 8.011, "c": 6.86}, "sites": [["Ga", "4d", 0, 0.5, 0.25], ["Te", "2a", 0, 0, 0], ["Te", "8h", 0.1851, 0.33, 0]], "relaxed_in": "r²SCAN+rVV10", "starting_structure": "a calculated one from the Materials Project"}, "values": {"formation_energy_with_its_atom_put_in_its_element_eV": 1.73, "the_same_with_no_atom_moved_eV": 1.84, "element_as": "trigonal Te (space group P3_121)", "change_of_net_moment_muB": null}, "ground_state": {"method": "r²SCAN+rVV10", "program": "dft", "energy_above_hull_meV_per_atom": 0, "magnetic_order": "none"}, "notes_on_the_results": {"notes": ["Of the sites that DFT relaxed, the cheapest is Te1.", "Relaxing moves the nearest atoms: 4 Te by 0.11 Å inwards on average.", "It has a moment of 0.64 μB. This cell's electrons don't divide between the spins in whole numbers, as a lone defect's would, so its moment is unsure. The crystal's gap in r²SCAN+rVV10 is 1.18 eV, and the vacancy leaves 2.0 holes in the valence band or near it. Electrons or holes crowd the band of so small a cell, and an estimate of that, 0.03 eV, has been taken off the energy.", "A learned potential (PET-OMat) gave DFT its first guesses, and found no other low minimum by pushing the atoms around this vacancy. Also relaxed: Te2, 0.54 eV higher (its largest move is Ga's 0.45 Å and its shortest new contact is Ga–Ga at 2.62 Å).", "The remaining notes are on the crystal's structure and ground state.", "Only estimates put some other structures of this formula higher, so one may still be lower. They rest on stored DFT results in the DFT code's r²SCAN, shifted by a fit to the scale of the DFT code's r²SCAN+rVV10. Only the shift depends on structures that a learned potential relaxed."]}, "run_times": {"this_property": ["The learned potential PET-OMat, relaxations of a supercell with a vacancy (62 atoms, 2 defect positions): 39 s on 16 vCPUs (AMD EPYC).", "r²SCAN+rVV10 relaxation in a fixed cell, 5 runs (4 k-points): from 3.8 min (63 atoms, 5 steps) to 14 min (62 atoms, 11 steps) on 16 vCPUs, summing to 43 min.", "r²SCAN+rVV10 single point, 9 runs (62 atoms): from 95 s (4 k-points) to 5.6 min (8 k-points, spin-polarised) on 16 vCPUs (AMD EPYC), summing to 32 min.", "r²SCAN+rVV10 single point, 2 runs (7 atoms): 17 s (36 k-points) and 23 s (72 k-points) on 4 vCPUs (AMD EPYC).", "Together these used 20 vCPU-hours.", "Its runs, timed or not, include those on the perfect crystal, but not any shared ones behind its element's energy."]}}